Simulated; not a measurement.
{"formula": "K2Mg(CO3)2", "space_group": "R-3m", "property": "the elastic constants, and the bulk, shear and Young's moduli", "method": {"name": "small strains, starting from the crystal as relaxed in optB86b-vdW", "program": "VASP 6.6.1", "run_in": "optB86b-vdW", "as_run": ["VASP strained the relaxed crystal, in optB86b-vdW."], "by_quantity": ["bulk modulus: optB86b-vdW, Hill's mean"], "in_general": "The cell is strained slightly along each independent direction, its atoms are relaxed, and the elastic constants are read from the stresses, in the ground state's own method and magnetic order. The moduli are Hill's means for a dense polycrystal at 0 K. They say how a perfect crystal gives at first, and nothing of when it yields or breaks. Our DFT code, VASP or ABINIT gives the forces and stresses, and our own scripts fit the constants to them. Outside our DFT code they also relax the atoms, and they correct VASP's stress for its cutoff."}, "notes": ["VASP strained the relaxed crystal, in optB86b-vdW."], "caution": "Some of these results are doubtful; see the notes after them.", "structure": {"cell": {"a": 5.178, "c": 17.056}, "sites": [["K", "6c", 0, 0, 0.2108], ["Mg", "3a", 0, 0, 0], ["C", "6c", 0, 0, 0.4047], ["O", "18h", 0.1447, 0.8553, 0.5939]], "relaxed_in": "optB86b-vdW", "starting_structure": "a calculated one from the Materials Project"}, "values": {"bulk_modulus_in_GPa": 63, "shear_modulus_in_GPa": 26, "Young's_modulus_in_GPa": 69}, "notes_on_the_results": {"notes": ["Elastic constants in GPa (atoms relaxed under strains of about 1%, x along a and y in the plane of a and b): C₁₁ = 175, C₁₂ = 54.4, C₁₃ = 30.6, C₃₃ = 63.8, C₄₄ = 8.7, C₁₄ = 0.6.", "A polycrystal, by Hill's mean: bulk modulus 63.0 GPa, shear modulus 26.1 GPa, Young's modulus 68.8 GPa, Poisson's ratio 0.32. The crystal is so anisotropic that the mean is only a rough guide, since Reuss's and Voigt's bounds put the shear modulus between 16.9 and 35.3 GPa."]}, "run_times": {"this_calculation": ["The learned potential PET-OMat, finite-difference Hessian to precondition DFT's relaxation, 5 runs (11 atoms): 11 to 16 s each on 4 vCPUs (AMD EPYC), summing to 69 s.", "VASP, optB86b-vdW relaxation in a fixed cell for the elastic constants, 5 runs (11 atoms, 196 k-points): from 93 s (2 steps) to 3.7 min (3 steps) on 16 vCPUs (AMD EPYC), summing to 16 min.", "Together these used 4.3 vCPU-hours."]}}